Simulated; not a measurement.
{"formula": "ZnO", "space_group": "P3m1", "property": "Seebeck coefficient against doping and temperature", "of": {"carriers": "holes"}, "method": {"name": "Boltzmann equation at a constant relaxation time, on r²SCAN's bands with spin–orbit coupling", "program": "The DFT code and BoltzTraP2 26.3.1", "known_error": "In our only tests with gaps over 1 eV in r²SCAN, on three oxides and TiCoSb, whose gaps reach 2.2 eV, it fell short of all 14 measured coefficients, typically by a third. Our checks add no k-points between the lines that a note describes, so a value can occasionally be off by several times what they show, above all where many bands cross near an edge, as in a supercell."}, "notes": ["Each mass is that of one parabolic band with as many holes and the same conductivity or Seebeck coefficient.", "The values without an axis are for grains of all orientations side by side.", "While one sign of carrier conducts, the coefficient depends on how the relaxation time changes with energy, and not on its length. The second set of values has scattering in proportion to the density of states, which in doped crystals missed measurements by more, nearly always falling short, and sometimes had the wrong sign.", "Doping only moves the Fermi level in the static crystal's bands, which is crude at 10²¹ per cm³. Phonon drag and polarons are left out, and whether the crystal can be so doped or so heated isn't calculated.", "The remaining notes are on the crystal's structure and ground state.", "The gap of an oxide of Zn, Cd, In or tetravalent Sn in r²SCAN is often half the real one."], "caution": "Some of these results are doubtful; see the notes after them.", "structure": {"cell": {"a": 3.225, "c": 13.102}, "sites": [["Zn", "1a", 0, 0, 0], ["Zn", "1a", 0, 0, 0.3995], ["Zn", "1b", "1/3", "2/3", 0.1998], ["Zn", "1b", "1/3", "2/3", 0.5996], ["Zn", "1c", "2/3", "1/3", 0.7998], ["O", "1a", 0, 0, 0.2491], ["O", "1a", 0, 0, 0.8492], ["O", "1b", "1/3", "2/3", 0.0494], ["O", "1b", "1/3", "2/3", 0.4488], ["O", "1c", "2/3", "1/3", 0.649]], "relaxed_in": "r²SCAN", "starting_structure": "a calculated one from the Open Quantum Materials Database"}, "values": {"net_doping_per_cm3": [1e+18, 1e+19, 1e+20, 1e+21], "seebeck_coefficient_microvolt_per_K": {"300 K": [637, 440, 253, 102], "600 K": [747, 548, 352, 172], "900 K": [744, 606, 409, 220]}, "seebeck_coefficient_with_scattering_by_density_of_states_microvolt_per_K": {"300 K": [527, 332, 166, 67], "600 K": [666, 470, 279, 122], "900 K": [-401, 500, 343, 166]}, "seebeck_coefficient_by_axis_microvolt_per_K": {"a": {"300 K": [636, 439, 253, 102], "600 K": [746, 548, 352, 172], "900 K": [753, 606, 410, 221]}, "c": {"300 K": [641, 444, 256, 105], "600 K": [748, 550, 354, 171], "900 K": [714, 604, 407, 217]}}, "conductivity_over_relaxation_time_1e18_per_ohm_m_s": {"300 K": [0.013, 0.13, 1.3, 12], "600 K": [0.012, 0.12, 1.2, 12], "900 K": [0.012, 0.12, 1.2, 12]}, "conductivity_over_relaxation_time_by_axis_1e18_per_ohm_m_s": {"a": {"300 K": [0.015, 0.15, 1.5, 14], "600 K": [0.014, 0.14, 1.4, 14], "900 K": [0.014, 0.14, 1.4, 13]}, "c": {"300 K": [0.0085, 0.085, 0.84, 8.1], "600 K": [0.0081, 0.081, 0.81, 8.0], "900 K": [0.0083, 0.078, 0.78, 7.7]}}, "undoped_seebeck_coefficient_microvolt_per_K": {"600 K": -793, "900 K": -521}, "undoped_seebeck_coefficient_with_scattering_by_density_of_states_microvolt_per_K": {"600 K": -936, "900 K": -611}, "undoped_seebeck_coefficient_by_axis_microvolt_per_K": {"a": {"600 K": -762, "900 K": -498}, "c": {"600 K": -856, "900 K": -569}}, "undoped_conductivity_over_relaxation_time_1e18_per_ohm_m_s": {"600 K": 0.0001, "900 K": 0.0079}, "undoped_conductivity_over_relaxation_time_by_axis_1e18_per_ohm_m_s": {"a": {"600 K": 0.00011, "900 K": 0.008}, "c": {"600 K": 0.0001, "900 K": 0.0077}}, "undoped_carriers_of_each_sign_per_cm3": {"600 K": 730000000000000.0, "900 K": 6e+16}, "fermi_level_below_the_valence_band_top_eV": {"300 K": [-0.11, -0.05, 0.01, 0.12], "600 K": [-0.3, -0.18, -0.06, 0.09], "900 K": [-0.51, -0.33, -0.15, 0.05]}, "conductivity_mass_in_electron_masses": {"300 K": [2.2, 2.2, 2.2, 2.3], "600 K": [2.3, 2.3, 2.3, 2.4], "900 K": [2.4, 2.4, 2.4, 2.4]}, "seebeck_mass_in_electron_masses": {"300 K": [3.0, 3.1, 3.2, 3.7], "600 K": [3.6, 3.6, 3.6, 3.7], "900 K": [3.7, 3.7, 3.7, 3.8]}, "highest_power_factor_over_relaxation_time_1e10_W_per_m_K2_s": {"300 K": 13, "600 K": 35, "900 K": 56}, "doping_at_that_power_factor_per_cm3": {"300 K": 8e+20, "600 K": 1e+21, "900 K": 1e+21}, "seebeck_coefficient_at_that_power_factor_microvolt_per_K": {"300 K": 113, "600 K": 172, "900 K": 220}, "gap_of_these_bands_eV": 1.14}, "ground_state": {"method": "r²SCAN", "program": "dft", "energy_above_hull_meV_per_atom": 6, "magnetic_order": "none"}, "notes_on_the_results": {"notes": ["The undoped crystal's own electrons and holes change the coefficient by 10 μV/K or more up to 10¹⁸ per cm³ at 900 K, and the second set's often at heavier doping and lower temperature too. Those values hang on the gap, and on giving electrons and holes the same relaxation time. r²SCAN usually makes a gap too narrow. HSE06 gives these bands a gap of 2.44 eV.", "The bands have a gap of 1.14 eV, against a gap of 1.16 eV without spin–orbit coupling.", "The sums count the calculated bands' states within 1.2 eV of the band edges, with BoltzTraP2's limit on the Fermi function's argument (fd._FD_XMAX) set to 60. For the second set, our script finds the mean squared velocity at each energy in bins of 0.005 meV, on up to eight randomly shifted k-meshes.", "BoltzTraP2 interpolated the bands from 223 k-points that symmetry leaves distinct, and misses further points near the edges by about 2 meV. The crystal's lattice planes lie up to 13.1 Å apart, so each k-point near a band edge was put on a line of 12 across the zone, at right angles to those planes. As a check, the sums were repeated with lines of half as many, and with a Fourier series that is smoother from one line to the next, each time with other random shifts. That changes the given tables of Seebeck coefficients and conductivities by 5% or less, with a coefficient's size taken as at least 86 μV/K and at most 500.", "The undoped values hang on the gap, and the coefficient above all on the assumption that electrons and holes have the same relaxation time. At 600 and 900 K they hold only for a perfect crystal, since a real one's defects can outnumber so few carriers. At 300 K so few carriers cross the gap that they aren't given.", "The highest power factor is sought among the dopings of 10¹⁷ to 10²¹ per cm³ that give the coefficient the carriers' own sign, and leave the Fermi level within 0.5 eV of the gap. At 600 and 900 K it is still rising at one of those limits.", "The remaining notes are on the crystal's structure and ground state.", "The crystal lies 6 meV per atom above another structure of this formula, a measured one (COD 2300450) in space group P6_3mc."]}, "run_times": {"this_property": ["r²SCAN+SOC single point with band energies, 3 runs (10 atoms, 98 k-points): from 4 s (bands at 19 k-points) to 17 s (bands at 39 k-points) on 16 vCPUs, summing to 34 s.", "r²SCAN+SOC single point with band energies (10 atoms, 98 k-points, bands at 141 k-points): 92 s on 4 vCPUs (Intel Xeon).", "BoltzTraP2, band interpolation and Boltzmann transport, 3 runs (10 atoms, 28 bands): from 30 s (223 irreducible k-points) to 41 s (154 irreducible k-points) on 4 vCPUs (AMD EPYC), summing to 1.8 min.", "Together these used 23 vCPU-minutes."]}}